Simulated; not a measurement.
{"formula": "GdAgGe", "space_group": "P-62m", "property": "relaxed structure and ground state", "method": {"name": "revPBE+D3", "program": "dft", "in_general": "The crystal is relaxed with density functional theory in a plane-wave PAW code, using revPBE+D3, with spin. That is revPBE, a GGA functional, with the D3(BJ) correction for dispersion forces. DFT starts from a learned potential's guess (PET-MAD or PET-OMat) where that lies near the starting structure, and from the starting structure too where the guess goes far. A few collinear magnetic orders are tried wherever a moment survives, and the relaxation keeps the starting symmetry unless such an order lowers it. All this is at 0 K, for perfectly ordered crystals, without zero-point energy, spin–orbit coupling or a Hubbard U."}, "values": {"volume_Å3_per_atom": 20.14, "density_g_per_cm3": 9.28, "formation_energy_eV_per_atom": -0.717, "band_gap_eV": 0.0, "magnetic_order": "antiferromagnetic", "net_spin_moment_μB_per_formula_unit": 0.0, "largest_atomic_spin_moment_μB": 6.98}, "structure": {"cell": {"a": 7.061, "c": 4.198}, "sites": [["Gd", "3f", 0.4175, 0, 0], ["Ag", "3g", 0.7511, 0, 0.5], ["Ge", "1a", 0, 0, 0], ["Ge", "2d", "1/3", "2/3", 0.5]], "relaxed_in": "revPBE+D3", "starting_structure": "a measured one from the Crystallography Open Database", "before_relaxation": {"space_group": "P-62m", "cell": {"a": 7.165, "c": 4.234}, "sites": [["Gd", "3f", 0.4167, 0, 0], ["Ag", "3g", 0.7513, 0, 0.5], ["Ge", "1a", 0, 0, 0], ["Ge", "2d", "1/3", "2/3", 0.5]]}}, "measured": ["Measured at an unlisted temperature: a = 7.165 Å and c = 4.234 Å (Gibson et al., Journal of Alloys and Compounds, 1996; COD 1509361). The relaxed volume is 3.7% smaller. In the measured cell, the relaxed fractional coordinates put every atom within 0.01 Å of its measured place."], "notes_on_the_results": {"notes": ["Relaxed GdAgGe: space group P-62m, 9 atoms in the primitive cell, 20.14 Å³ per atom, 9.28 g/cm³", "Neighbours: Gd has 5 Ge (1 at 2.95 and 4 at 2.98 Å), 6 Ag (2 at 3.16 and 4 at 3.32 Å) and 4 Gd at 3.67 Å. Ag has 4 Ge (2 at 2.70 and 2 at 2.74 Å), 2 Ag at 3.04 Å and 6 Gd (2 at 3.16 and 4 at 3.32 Å). Ge1 has 6 Ag at 2.74 Å and 3 Gd at 2.95 Å. Ge2 has 3 Ag at 2.70 Å and 6 Gd at 2.98 Å.", "Formation energy: −0.717 eV per atom, from hcp Gd (space group P6_3/mmc, antiferromagnetic in revPBE+D3, unlike the real metal), fcc Ag (space group Fm-3m) and Ge (space group Fd-3m).", "Magnetism: undecided, since the lowest states are too close to rank with confidence. One has a net moment of 7.0 μB per formula unit, and the results here are for another, which is antiferromagnetic, with no net moment. Spins are opposed in 1/3 of the Gd–Gd pairs at 3.67 Å and in none at 4.20 Å. The spins form (100) layers 1.0 to 2.6 Å apart, three up and three down. The moments within atomic spheres, whose radii are about 0.4 of each atom's shortest bond and so grow with it, are Gd ±6.98; Ge2 ±0.04 and ±0.01 μB.", "This is the lowest state found from nine collinear starts. On the structure relaxed from parallel spins, rougher runs with fewer k-points give the states these energies in meV per Gd, by the share of Gd–Gd pairs that are opposed: this order (1/3 at 3.67 Å, none at 4.20 Å and 2/3 at 5.11 Å), −1.8; parallel, 0; 2/3 at 3.67 Å, none at 4.20 Å and 2/3 at 5.11 Å, +1.5; 2/3 at 3.67 Å, none at 4.20 Å and none at 5.11 Å, +2.3. With the full k-points, and relaxed only where that promised a gain, this state lies 2.6 meV per Gd below parallel spins. Relaxing this order promised next to no gain, so its structure is the one to which the parallel start relaxed. The list leaves out further states, from +3.3 up.", "Band gap (revPBE+D3): none, as the valence and conduction bands overlap, by at least 0.22 eV. The density of states at the Fermi level, averaged over about 0.1 eV, is 0.12 per eV per atom."]}, "run_times": {"this_calculation": ["revPBE+D3 single point, 9 runs (spin-polarised): from 10 s (9 atoms, 96 k-points) to 28 s (9 atoms, 576 k-points) on 4 vCPUs (AMD EPYC), summing to 2.5 min.", "revPBE+D3 single point, 7 runs (18 atoms, spin-polarised): from 19 s (180 k-points, light settings) to 2.0 min (288 k-points) on 16 vCPUs, summing to 4.4 min.", "revPBE+D3 relaxation (9 atoms, 225 k-points, spin-polarised, 7 steps): 31 s on 4 vCPUs (AMD EPYC).", "revPBE+D3 single point with band energies, 2 runs (18 atoms, 288 k-points, spin-polarised): 92 s (bands at 30 k-points) and 2.5 min (bands at 182 k-points) on 16 vCPUs (AMD EPYC).", "s-dftd3, D3 dispersion energies at several volumes (9 atoms): 1 s on 4 vCPUs (Intel Xeon).", "Together these used 2.5 vCPU-hours."]}}